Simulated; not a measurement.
{"subject": "SiGe with C on 3.7% of the Si sites (8.7×10²⁰ cm⁻³)", "series": ["Dopants on 3.7% of the Si sites of SiGe (8.7×10²⁰ cm⁻³)", "C on Si in SiGe"], "host": {"name": "SiGe", "space_group": "F-43m", "conventional_vectors_ang": {"a": [5.547, 0.0, 0.0], "b": [0.0, 5.547, 0.0], "c": [0.0, 0.0, 5.547]}, "about": "Its lattice was relaxed beforehand in our DFT code, with r²SCAN. It's an ordered model of an alloy whose real crystals are usually disordered.", "conduction_edge_at": "0.83 of the way from Γ to X", "valence_edge_at": "Γ"}, "cell": {"about": "One neutral dopant in a periodic cell with the undoped lattice, so the dopants form an ordered array, all of them substitutional, with no pairs, clusters or compensating defects. It doesn't show whether so much can be dissolved, or how much of it would be active in a real sample. In particular, one neutral dopant can't form a negative DX centre by taking another's electron.", "formula": "Ge27Si26C", "nearest_dopants_apart_ang": 11.8, "vectors_ang": [[0.0, 8.32, 8.32], [8.32, 0.0, 8.32], [8.32, 8.32, 0.0]]}, "structure": {"method": "r²SCAN in VASP 6.6.1 (our patched build), on a k-mesh of 3×3×3, through Γ, with our own optimiser. PBEsol first relaxed 6 starts with no symmetry in a cell of 64 atoms: the dopant on its site, with its neighbours moved out or in, with a bond broken in either of two ways, and shaken. r²SCAN then relaxed the lowest few there, each with the symmetry that it nearly had, and the best once more with no symmetry and a bond stretched. The lowest, and up to three others that might be lower at this concentration, were then relaxed in this cell. A form with less symmetry is taken only if it's lower by about 0.03 eV. In r²SCAN, a dopant whose valence differs from the replaced atom's began with a moment, and unless one is given lost it, or was lower without it. A hybrid's own relaxation, which wasn't run, might trap a carrier that this leaves free.", "site": "Si site, beside 4 Ge", "point_group": "-43m", "keeps_the_site's_symmetry": true, "dopant's_move_ang": 0.0, "bonds_ang": ["Ge 2.134", "Ge 2.134", "Ge 2.134", "Ge 2.134"], "the_replaced_atom's_bonds_ang": ["Ge 2.402", "Ge 2.402", "Ge 2.402", "Ge 2.402"], "atoms_near_the_dopant_ang": ["C 0.000 0.000 0.000", "Ge -1.232 1.232 1.232", "Ge 1.232 -1.232 1.232", "Ge 1.232 1.232 -1.232", "Ge -1.232 -1.232 -1.232", "Si 2.735 2.735 0.008", "Si -2.735 -2.735 0.008", "Si 2.735 0.008 2.735", "Si -0.008 -2.735 2.735", "Si -2.735 0.008 -2.735", "Si -0.008 2.735 -2.735", "Si 0.008 2.735 2.735", "Si -2.735 -0.008 2.735", "Si -2.735 2.735 -0.008", "Si 0.008 -2.735 -2.735", "Si 2.735 -0.008 -2.735", "Si 2.735 -2.735 -0.008"]}, "lattice_strain": {"method": "r²SCAN in VASP 6.6.1 (our patched build): the doped cell's stress, less the undoped cell's and corrected for the plane waves' cutoff and the forces left on its atoms, over the host's stiffness. This is the strain that would free the cell, to first order, averaged over the dopant's orientations. It includes the free carriers' own effect. The bands below are at the undoped lattice, and the gap's further change is the undoped host's under this strain, in r²SCAN.", "known_error": "Against measured lattices, for 17 dopants in Si, Ge, diamond, GaAs, GaSb and two oxides, the median error in the strain over the dopants' density was 0.25 Å³, or 9%, with every sign right, which passed our check. In those oxides, Nb's in SrTiO₃ was 1% too large, and Sn's in In₂O₃ 37% too small. It has no layered host.", "mean_linear_strain_percent": -0.582, "linear_strain_over_the_dopants'_density_ang3": -6.7, "gap's_further_change_eV": -0.027}, "bands": {"method": "Each method is a self-consistent run in VASP 6.6.1 (our patched build) on the structure above, with a Gaussian smearing of 0.08 eV and no spin–orbit coupling. Our own script unfolds its orbitals by projecting them on the host's Bloch states. A doped cell's band edge is where most of the weight of the host's edge state has gone, so the dopant's own states may lie in the gap beyond it. Where the dopant splits degenerate states, an edge or valley is the mean of those that fold onto one k-point of the cell. Changes are from the same cell with no dopant, and an edge's own shift is against the mean potential at the cores of the host's atoms beyond the dopant's neighbours. A share on an atom is that of the weight within all the atoms' spheres. Carriers count as free where over half of their orbital (or 35%, if that gives a whole number of them) lies on the host's few states nearest the edge, or nearly all on its nearest dozen, and the edge itself holds some. Two filled orbitals that share one such state evenly count as one. The plane waves reach 430 eV, with the PAW files C_GW, Ge_GW and Si_GW. The array folds host states near the conduction edge onto each other, and the dopant's self-consistent potential mixes them. The scattering potential is the root-mean-square matrix element between those that first become nearly level, about 0.12 eV from the edge and 1.07 Å⁻¹ apart, times the cell's volume. Where a second band is nearly level at the same wavevector, the mean includes the element with it too, which may be zero by symmetry. In the Born approximation the rate of scattering between them goes as its square. It isn't a mobility, and says nothing of scattering between other states. It's left out where the dopant mixes them strongly with further levels.", "known_error": "For 11 isovalent dopants in tetrahedral hosts and In₂O₃, HSE06's change of gap, with the lattice free, always had the measured sign, and a median error of 0.02 eV, or 18% (15 to 34% in the meta-GGAs). It missed our check on the differences between one host's dopants. In our tests on F in ZnO and Al in Si, a cutoff of 620 eV with finer grids moved the meta-GGAs' change of gap, Fermi level and mass by at most 1%. For Al in 54 atoms of Si, a finer k-mesh moved HSE06's by 3%, 1% and under 1%. The array's shape matters. For 147 dopants in two shapes of cell, scaled to one concentration, r²SCAN's change of gap differed by a median of 0.012 eV (28% of it), and for one in ten by over 0.04 eV, or more than its own size.", "HSE06, a screened hybrid": {"k_mesh": "2×2×2, through Γ", "spin": "It was run without spin.", "outcome": "It gives no free carriers.", "undoped_gap_eV": 1.1, "gap_change_eV": -0.002, "conduction_edge": {"shift_eV": -0.006, "weight_kept_percent": 85, "on_the_dopant_percent": 4.5, "split_between": [{"shift_eV": -0.006, "weight_percent": 85}, {"shift_eV": 0.092, "weight_percent": 13}]}, "valence_edge": {"shift_eV": -0.004, "weight_kept_percent": 97, "on_the_dopant_percent": 1.4}, "gap_between_the_cell's_filled_and_empty_bands_at_the_k_points_run_eV": 0.598, "next_valleys": [{"band": "conduction", "at": "L", "from_the_edge_when_undoped_eV": 0.43, "change_eV": -0.14}], "conduction_band_at_the_level_that_one_electron_for_each_dopant_would_reach": {"slope_over_the_undoped_band's": 0.93, "at_each_pair_of_k_points": [0.87, 0.93, 0.94, 0.94], "with_only_the_seven_nearest_put_down_to_the_array": 0.92, "with_the_array's_own_slowing": 0.91, "weight_kept_percent": 92, "on_the_dopant_percent": 3.8, "mostly_in_its_shell": "p", "on_the_replaced_atom_when_undoped_percent": 1.7}, "scattering_potential_for_electrons_eV_ang3": 24.0, "notes": ["The cell's own gap is narrower than that between these edges, since other states lie between them."]}, "r²SCAN, a meta-GGA": {"k_mesh": "6×6×6, through Γ", "spin": "It was run without spin.", "outcome": "It gives no free carriers.", "undoped_gap_eV": 0.774, "gap_change_eV": -0.021, "conduction_edge": {"shift_eV": -0.026, "weight_kept_percent": 57, "on_the_dopant_percent": 10.0, "split_between": [{"shift_eV": -0.026, "weight_percent": 57}, {"shift_eV": 0.043, "weight_percent": 40}]}, "valence_edge": {"shift_eV": -0.005, "weight_kept_percent": 97, "on_the_dopant_percent": 1.4}, "gap_between_the_cell's_filled_and_empty_bands_at_the_k_points_run_eV": 0.207, "next_valleys": [{"band": "conduction", "at": "L", "from_the_edge_when_undoped_eV": 0.421, "change_eV": null}], "conduction_band_at_the_level_that_one_electron_for_each_dopant_would_reach": {"slope_over_the_undoped_band's": 0.91, "at_each_pair_of_k_points": [0.83, 0.91, 0.93, 0.93], "with_only_the_seven_nearest_put_down_to_the_array": 0.9, "with_the_array's_own_slowing": 0.88, "weight_kept_percent": 90, "on_the_dopant_percent": 4.8, "mostly_in_its_shell": "p", "on_the_replaced_atom_when_undoped_percent": 1.7}, "scattering_potential_for_electrons_eV_ang3": 26.0, "notes": ["The cell's own gap is narrower than that between these edges, since other states lie between them."]}, "TASK, a meta-GGA made for band gaps": {"k_mesh": "6×6×6, through Γ", "spin": "It was run without spin.", "outcome": "It gives no free carriers.", "undoped_gap_eV": 1.106, "gap_change_eV": 0.022, "conduction_edge": {"shift_eV": 0.019, "weight_kept_percent": 81, "on_the_dopant_percent": 5.6, "split_between": [{"shift_eV": -0.084, "weight_percent": 16}, {"shift_eV": 0.019, "weight_percent": 81}]}, "valence_edge": {"shift_eV": -0.004, "weight_kept_percent": 97, "on_the_dopant_percent": 1.4}, "gap_between_the_cell's_filled_and_empty_bands_at_the_k_points_run_eV": 0.458, "next_valleys": [{"band": "conduction", "at": "L", "from_the_edge_when_undoped_eV": 0.541, "change_eV": null}], "conduction_band_at_the_level_that_one_electron_for_each_dopant_would_reach": {"slope_over_the_undoped_band's": 0.87, "at_each_pair_of_k_points": [0.74, 0.87, 0.9, 0.9], "with_only_the_seven_nearest_put_down_to_the_array": 0.86, "with_the_array's_own_slowing": 0.83, "weight_kept_percent": 85, "on_the_dopant_percent": 6.2, "mostly_in_its_shell": "p", "on_the_replaced_atom_when_undoped_percent": 1.7}, "scattering_potential_for_electrons_eV_ang3": 28.0, "notes": ["The cell's own gap is narrower than that between these edges, since other states lie between them."]}, "LAK, a meta-GGA made for gaps and bonding": {"k_mesh": "6×6×6, through Γ", "spin": "It was run without spin.", "outcome": "It gives no free carriers.", "undoped_gap_eV": 1.111, "conduction_edge": {"note": "It isn't well defined, since the dopant spreads its weight over levels that lie well apart.", "split_between": [{"shift_eV": -0.058, "weight_percent": 29}, {"shift_eV": 0.028, "weight_percent": 68}]}, "valence_edge": {"shift_eV": -0.004, "weight_kept_percent": 97, "on_the_dopant_percent": 1.4}, "gap_between_the_cell's_filled_and_empty_bands_at_the_k_points_run_eV": 0.533, "next_valleys": [{"band": "conduction", "at": "L", "from_the_edge_when_undoped_eV": 0.451, "change_eV": null}], "conduction_band_at_the_level_that_one_electron_for_each_dopant_would_reach": {"slope_over_the_undoped_band's": 0.89, "at_each_pair_of_k_points": [0.78, 0.89, 0.91, 0.91], "with_only_the_seven_nearest_put_down_to_the_array": 0.88, "with_the_array's_own_slowing": 0.86, "weight_kept_percent": 87, "on_the_dopant_percent": 5.4, "mostly_in_its_shell": "p", "on_the_replaced_atom_when_undoped_percent": 1.7}}, "agreement": "The methods agree on the number of free carriers. At the undoped lattice the gap changes by no more than 0.01 eV in HSE06, and narrows in r²SCAN, and widens in TASK."}, "run_times": ["PBEsol relaxation of a doped cell in VASP, 6 runs (64 atoms): 257 to 593 s each on 8 vCPUs (AMD EPYC).", "r²SCAN relaxation of a doped cell in VASP, 2 runs (54 to 64 atoms): 502 to 698 s each on 16 vCPUs (AMD EPYC).", "r²SCAN relaxation of a doped cell in VASP (64 atoms): 965 s on 32 vCPUs (AMD EPYC).", "r²SCAN stress of the doped cell in VASP (54 atoms): 886 s on 16 vCPUs (AMD EPYC).", "r²SCAN stress of the undoped cell in VASP (54 atoms): 840 s on 16 vCPUs (AMD EPYC).", "r²SCAN bands of the doped cell in VASP (54 atoms): 468 s on 32 vCPUs (AMD EPYC).", "r²SCAN bands of the undoped cell in VASP (54 atoms): 972 s on 32 vCPUs (AMD EPYC).", "TASK bands of the doped cell in VASP (54 atoms): 856 s on 32 vCPUs (AMD EPYC).", "TASK bands of the undoped cell in VASP (54 atoms): 465 s on 32 vCPUs (AMD EPYC).", "LAK bands of the doped cell in VASP (54 atoms): 546 s on 32 vCPUs (AMD EPYC).", "LAK bands of the undoped cell in VASP (54 atoms): 408 s on 32 vCPUs (Intel Xeon).", "HSE06 bands of the doped cell in VASP (54 atoms): 1,817 s on 32 vCPUs (AMD EPYC).", "HSE06 bands of the undoped cell in VASP (54 atoms): 2,066 s on 32 vCPUs (AMD EPYC)."]}